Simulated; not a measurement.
{"material": "amorphous B₀.₆Be₀.₄O₁.₃ on 4H-SiC", "family": "amorphous insulators on GaN and silicon carbide", "design": {"channel": "4H-SiC", "host": "B", "guest": "Be", "share": 0.4, "nitrogen": 0}, "what": "band alignment of amorphous B₀.₆Be₀.₄O₁.₃ on 4H-SiC(0001)", "method": "The line-up is the mean of 10 stacks in r²SCAN, and the insulator's edges are the median of 6 vibrating cells in dielectric-dependent PBE0. All were quenched with the learned potential PET-MAD. The channel's edges are HSE06's, with spin–orbit coupling. The code is our DFT code, but for the channel's lattice and spin–orbit shift and the permittivity, which are VASP's. The interfaces are abrupt, with no interlayer. A stack has a gap if r²SCAN gives it over 0.3 eV at its one k-point. The others are averaged in, and the barriers are unsound if they are the majority. The optical permittivity is from r²SCAN in VASP.", "check_against_measurements": {"summary": "Barriers for holes were compared with 18 photoemission values from three groups, mostly of simple oxides on GaN. A change of insulator within one group's values was 0.63 eV off, against 1.03 eV for predicting no change, but among the metal oxides alone it was hardly better than predicting no change. Barriers for electrons failed the same check (1.6 eV off, no better than no change), and oxynitrides, the interface's own dipole and the other properties are unchecked.", "properties": {"barrier for holes": {"bar": "missed, with an error in a change of 0.63 eV, where 0.5 was allowed and predicting no change gives 1.03", "least_change_taken_as_resolved": "0.65 eV"}}, "failed": {"barrier for electrons": "an error in a change of 1.63 eV, against a bar of 0.50 and 1.60 for predicting no change"}}, "known_limit": "Against 12 measured cases on GaN and SiC, ten of this method's conduction edges were within about 0.8 eV, as often high as low. MgO's was about 3 eV too low, and that of an oxide of Al and Ti 1.5 eV too high. So a change in the barrier for electrons between insulators was no better than predicting none.", "caveats": ["By our own rule, a cell is partly crystallised if its cations' strongest Bragg peak is over half a perfect crystal's. Glassy ones have 0.15 to 0.4 of it, and some lie between.", "The hybrid's gaps of these glasses can miss those of real films by about 2 eV either way. Silica's is 9.9 eV against a measured 8.9 (Afanas'ev and Stesmans, 2000), and MgO's barriers on GaN are 2.3 eV for holes and 0.1 for electrons, against a measured 1.2 and 2.8 (Supardan and colleagues, 2019)."], "percent_of_stacks_with_a_gap": 100.0, "channel_gap_ev": 3.137, "values": {"electron_barrier_ev": 2.271, "hole_barrier_ev": 3.782, "insulator_gap_ev": 9.19, "density_g_cm3": 1.856, "optical_permittivity": 2.184}, "standard_errors_of_sampling": {"electron_barrier_ev": 0.229, "hole_barrier_ev": 0.246, "insulator_gap_ev": 0.129, "density_g_cm3": 0.034, "optical_permittivity": 0.025}, "partly_crystallised_but_counted_with_the_rest": {"stacks": "0 of 10", "cells_of_the_glass": "0 of 6"}, "definitions": "The barrier for holes is the channel's valence edge less the insulator's, and that for electrons is the insulator's conduction edge less the channel's. By our own rule, the glass's valence edge passes over one filled level for every 20 anions, which in oxides usually puts it 0.2 to 0.7 eV under the highest, and with nitrogen can put it further. Its conduction edge passes over up to as many empty levels that are spread over fewer than ten atoms.", "run_times": ["r²SCAN and HSE06 on the channel's crystal in our DFT code (8 atoms): 8 s on 16 vCPUs (Intel Xeon).", "melt, quench and vibrations of the glass with PET-MAD, 6 runs (138 atoms): 2,445 to 4,229 s each on 4 vCPUs (AMD EPYC).", "r²SCAN relaxation of the glass in our DFT code, 6 runs (138 atoms): 174 to 626 s each on 16 vCPUs (Intel Xeon).", "levels of the glass in our DFT code, once with HSE06 and twice with dielectric-dependent PBE0, 6 runs (138 atoms): 273 to 420 s each on 16 vCPUs (Intel Xeon).", "melt and quench of the insulator on the channel with PET-MAD, 10 runs (311 atoms): 763 to 2,041 s each on 16 vCPUs (AMD EPYC, Intel Xeon).", "r²SCAN relaxation of the stack in our DFT code, 10 runs (407 atoms): 198 to 306 s each on 16 vCPUs (Intel Xeon)."]}